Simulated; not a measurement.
{"step": "NH2N* → NH2* + N*", "face": "Pt(111)", "about": "Part of a network of reactions for the thermal atomic layer deposition of Pt on itself. The slab was cut from the crystal at rev-vdW-DF2's lattice (a = 3.954 Å), and is 6.8 Å thick, with its lowest 50% of atoms held. In rev-vdW-DF2's tests of this slab with Cl, CO and an adatom, a finer k-mesh than the energies' moved an energy of adsorption by up to 0.02 eV (1.5%), a wider cell (where the site was the same) by 0.03 eV (1.7%), and more held layers by 0.04 eV (2.7%), where the percentages are of those energies' mean size.", "method": "Plane-wave PAW DFT in our DFT code. rev-vdW-DF2 made the structures and vibrations, from starts that learned potentials proposed, and r²SCAN+rVV10, optB88-vdW and RPBE are single points on those structures. optB88-vdW is close kin to rev-vdW-DF2, so their agreement shows little, and RPBE has no dispersion, so it binds large fragments too weakly. A star marks what is adsorbed. Each fragment is alone in its cell on a clean face, where a film that grows is crowded and rough. Energies are electronic, with no zero-point energy unless they say so. The slab is Pt76, with its lowest 38 atoms held, in a cell of 1.29 nm² by 22.5 Å, with a dipole correction. Its k-mesh is 2×2 shifted for structures and 3×3 shifted for energies, which are extrapolated from a Gaussian smearing of 0.2 eV. Each energy had a search for lower electronic states. rev-vdW-DF2's also tested for a magnet, and the other methods have spin only where it found one. Wavenumbers are with the slab held still, so by the reduced mass the stretch of a bond to one of its atoms is too low, by up to about half where that atom is much the lighter. Reactants and products are each at their lowest found, and apart, from runs that aren't among those timed here. Atoms count as bonded within 1.22 times the sum of their covalent radii plus 0.1 Å, and hollows of different stacking aren't told apart.", "search": "The learned potential PET-MAD began 18 scans and 40 guesses with the bonds half made, and refined the lowest, which it also tried at 24 other places. Another learned potential climbed from 32 copies of the lowest tops. DFT tried 3 of the lowest paths, and a lower one may exist. Moves between sites and conformers are taken to be faster than the step. One calculator jumped between all these structures, which is the likely cause of any warning on its trajectory's energy.", "known_errors": ["Against 15 barriers of small molecules on Ru, Rh, Ir and NiAl, derived from measurements (three are those of functionals that match molecular beams, one of them RPBE), the mean absolute error was 0.41 eV (46% of the mean size) in rev-vdW-DF2, 0.50 (55%) in r²SCAN+rVV10, 0.35 (39%) in optB88-vdW and 0.16 (18%) in RPBE. On average rev-vdW-DF2 put the 7 from the gas 0.56 eV (77%) too low, the 5 splittings on the surface 0.29 eV (31%) too low and the 3 recombinations 0.28 eV (22%) too high. In rev-vdW-DF2, 29 differences between them of over 0.2 eV (0.87 on average) were 58% off, and 86% had the right sign. So rev-vdW-DF2 missed our pass mark (0.2 eV and 25%, with differences under 50% off and 85% right in sign). RPBE met it. Trends between faces are barely tested. No measured case had a halogen, a precursor or a large ligand, or was on Mo or a silicide.", "A random 162 steps were searched again on PET-MAD alone, about three times as hard and from another seed. In rev-vdW-DF2 its top was over 0.1 eV lower (about 14% of a typical barrier) in 24, and that much higher in 11. Only 10 of the lower ones were converged saddles that lead to the products, and those were at most 0.5 eV lower.", "As a test of the program alone, VASP made r²SCAN+rVV10 single points on the same structures for 1099 steps of smaller fragments without spin. Its barriers differed from our DFT code's by a mean 0.004 eV (0.6% of their mean size), and by at most 0.03."], "outcome": "The top is a saddle that was converged on DFT's forces, with a negative curvature along its mode. DFT relaxations from its two sides gave the structures before and after it. Those could stop at 0.05 eV/Å, so either may be a shelf and no true minimum.", "top_above_the_reactants_eV": {"rev-vdW-DF2": 1.07, "r²SCAN+rVV10": 1.13, "optB88-vdW": 1.03, "RPBE": 1.07, "range": "0.10 eV, 9% of their mean size (0.10 eV without RPBE)"}, "reaction_energy_eV": {"rev-vdW-DF2": -0.54, "r²SCAN+rVV10": -0.73, "optB88-vdW": -0.5, "RPBE": -0.38, "range": "0.35 eV, 65% of their mean size (0.23 eV without RPBE)", "signs": "agree"}, "rates": {"about": "By transition-state theory, at kT/h over the highest in free energy of the top and the two sides, with no tunnelling, diffusion or count of equivalent paths. Where two fragments meet, a constant is per site, and is to be multiplied by both coverages. The adsorbate's atoms vibrate harmonically on a rigid slab, with imaginary modes and those under 50 cm⁻¹ raised to that, which understates the entropy of what is loosely bound.", "°C": [200, 300, 400], "forward": {"rev-vdW-DF2_zero_point_change_to_the_top_eV": -0.08, "rev-vdW-DF2_prefactor_over_the_top_at_300_°C_per_s": "7.0e+12", "log10_rate_constant_per_s": {"rev-vdW-DF2": [2.3, 4.2, 5.5], "r²SCAN+rVV10": [1.6, 3.6, 5.0], "optB88-vdW": [2.7, 4.5, 5.8], "RPBE": [2.3, 4.2, 5.5], "range": [1.1, 0.9, 0.8], "range_without_RPBE": [1.1, 0.9, 0.8]}}, "backward": {"rev-vdW-DF2_zero_point_change_to_the_top_eV": -0.07, "rev-vdW-DF2_prefactor_over_the_top_at_300_°C_per_s": "2.9e+13", "log10_rate_constant_per_s": {"rev-vdW-DF2": [-2.9, 0.0, 2.1], "r²SCAN+rVV10": [-5.6, -2.2, 0.2], "optB88-vdW": [-2.2, 0.6, 2.6], "RPBE": [-1.2, 1.4, 3.3], "range": [4.4, 3.6, 3.1], "range_without_RPBE": [3.4, 2.8, 2.4]}}}, "in_rev-vdW-DF2": {"apart": {"NH2N*": "N to 3 Pt", "NH2*": "N to 2 Pt", "N*": "N to 3 Pt"}, "along_the_path": {"before": {"eV_against_the_top_on_the_structures_mesh": -0.87, "parting_N1–N2_Å": 1.43, "bonded": "N to 2 Pt; N to 1 Pt"}, "top": {"eV_against_the_top_on_the_structures_mesh": 0.0, "parting_N1–N2_Å": 2.29, "bonded": "N to 2 Pt; N to 1 Pt"}, "after": {"eV_against_the_top_on_the_structures_mesh": -0.76, "parting_N1–N2_Å": 3.53, "bonded": "N to 3 Pt; N to 1 Pt"}}, "at_the_top": {"bonds_to_the_slab_Å": {"N1–Pt(s)": [1.91, 1.91], "N2–Pt(s)": [1.98]}, "own_bonds_Å": {"N2–H3": 1.02, "N2–H4": 1.02}, "bader_charge_e": -0.55, "bader_charges_e": {"N1": -0.47, "N2": -0.84, "H3": 0.38, "H4": 0.38}, "work_function_eV": {"clean": 5.95, "with_it": 5.53}, "d_band_centre_of_the_bonded_atoms_when_clean_eV": -2.18, "largest_move_of_a_slab_atom_Å": 0.21, "wavenumbers_cm-1": "306i 152 168 352 474 493 522 555 794 1449 3362 3490", "structure_Å": "N1 0.00 0.00 1.31; N2 -1.30 1.75 2.01; H3 -2.07 1.36 2.55; H4 -0.71 2.37 2.55; Pt(s) 1.08 0.99 0.09; Pt(s) -1.26 -0.75 0.09; Pt(s) -1.66 2.24 0.12"}}, "run_times": ["a search for a fragment's poses with the learned potential PET-MAD (80 atoms): 256 s on 16 vCPUs (Intel Xeon).", "a search for a step's saddles with the learned potential PET-MAD (80 atoms): 1,321 s on 16 vCPUs (AMD EPYC).", "rev-vdW-DF2 search for a saddle and its ends in our DFT code, with the learned potential PET-MAD choosing the steps, 2 runs (80 atoms): 1,098 to 1,327 s each on 16 vCPUs (Intel Xeon).", "rev-vdW-DF2 relaxation of a slab in our DFT code (76 atoms): 85 s on 16 vCPUs (Intel Xeon).", "rev-vdW-DF2 single point on a slab in our DFT code, with a search for lower electronic states, 3 runs (76 to 80 atoms): 46 to 482 s each on 16 vCPUs (AMD EPYC, Intel Xeon).", "r²SCAN+rVV10 single point on a slab in our DFT code, with a search for lower electronic states, 2 runs (76 to 80 atoms): 208 to 294 s each on 16 vCPUs (AMD EPYC, Intel Xeon).", "optB88-vdW single point on a slab in our DFT code, with a search for lower electronic states, 2 runs (76 to 80 atoms): 71 s each on 16 vCPUs (AMD EPYC).", "RPBE single point on a slab in our DFT code, with a search for lower electronic states, 2 runs (76 to 80 atoms): 78 to 124 s each on 16 vCPUs (AMD EPYC, Intel Xeon).", "searches for saddles and their ends with a learned potential, and not DFT (80 atoms): 21 s on one shared H100.", "rev-vdW-DF2 force constants of an adsorbate by finite differences in our DFT code (80 atoms): 1,328 s on 16 vCPUs (Intel Xeon)."]}